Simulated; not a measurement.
{"formula": "Y4SiTe3", "space_group": "Cmmm", "property": "plasma frequency and Fermi velocity", "method": {"name": "r²SCAN+rVV10", "program": "The DFT code and BoltzTraP2 26.3.1", "known_error": "In our tests on 28 metals, its plasma frequencies missed the measured ones by 13% in the median and were mostly too high, most of all in the magnets Fe and FeSn, at 1.7 and 2.6 times the measured."}, "notes": ["BoltzTraP2 interpolated the bands from 1088 irreducible k-points. The sums over the Fermi surface are at 300 K, without spin–orbit coupling. The plasma frequency is Drude's, unscreened. All electrons are taken to have one mean free path λ, which isn't calculated. Correlations that make electrons heavier are left out."], "caution": "The crystal's structure or ground state is in some doubt; see the notes after the results.", "values": {"plasma_frequency_eV": 3.43, "rms_fermi_velocity_1e5_m_per_s": 5.64, "resistivity_times_mean_free_path_1e-16_ohm_m2": 24.9, "lowest_plasma_frequency_eV": 3.27, "highest_plasma_frequency_eV": 3.66, "resistivity_times_mean_free_path_along_best_axis_1e-16_ohm_m2": 22.4, "resistivity_times_mean_free_path_along_worst_axis_1e-16_ohm_m2": 26.6}, "structure": {"cell": {"a": 8.686, "b": 12.165, "c": 4.261}, "sites": [["Y", "4g", 0.2777, 0, 0], ["Y", "4j", 0, 0.2675, 0.5], ["Si", "2c", 0.5, 0, 0.5], ["Te", "2d", 0, 0, 0.5], ["Te", "4e", 0.25, 0.25, 0]], "relaxed_in": "r²SCAN+rVV10", "starting_structure": "a calculated one from the Alexandria database"}, "ground_state": {"method": "r²SCAN+rVV10", "program": "dft", "energy_above_hull_meV_per_atom": 9, "magnetic_order": "none"}, "notes_on_the_results": {"notes": ["The plasma frequency is 3.66 eV along c, 3.33 along b and 3.27 along a, with a root mean square of 3.43. On their own k-mesh, these sums have 0.40 states per eV and atom at the Fermi level.", "The resistivity times λ is 22.4 × 10⁻¹⁶ Ω m² along c, 26.0 along b and 26.6 along a, with a harmonic mean of 24.9.", "The remaining notes are on the crystal's structure and ground state.", "Another structure of this formula, one built by analogy with a form of Sc₄SiTe₃, in space group P2/c, lies 7 meV per atom below the crystal."]}, "run_times": {"this_property": ["r²SCAN+rVV10 single point with band energies, 7 runs (8 atoms, 224 k-points): from 7 s (bands at 168 k-points) to 24 s (bands at 1,088 k-points) on 16 vCPUs (AMD EPYC), summing to 93 s.", "BoltzTraP2, band interpolation and Boltzmann transport, 4 runs (8 atoms, 4 bands): from 2 s (64 irreducible k-points) to 6 s (1,088 irreducible k-points) on 4 vCPUs (Intel Xeon), summing to 15 s.", "Together these used 26 vCPU-minutes."]}}